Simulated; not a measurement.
{"material": "amorphous As₃₄Ge₃₀Te₃₆", "nominal_atomic_percent": {"As": 34.0, "Ge": 30.0, "Te": 36.0}, "how_its_cells_were_made": "A learned potential (a NEP) cooled 6 melts of about 100 atoms (starting temperature 1200 K) at 0.7 K/ps, under 0.3 GPa, and another, PET-MAD, annealed them. VASP, in r²SCAN+rVV10 without spin, then relaxed each glass's atoms and volume at 0 K. The melts were cooled under a load, which was chosen to bring six trial glasses near their measured densities. So fast a quench leaves more disorder than a real glass has, and the composition may really crystallise or unmix.", "cell": "Number 4 of 6. One cell's values scatter about the glass's.", "atoms_in_the_cell": {"As": 34, "Ge": 30, "Te": 36}, "structure": {"method": "A learned potential's quench, last relaxed in r²SCAN+rVV10 by our DFT code.", "cubic_cell_side_angstrom": 14.436, "positions_angstrom": {"As": [[12.74, 13.24, 13.0], [3.26, 10.88, 10.68], [3.82, 13.01, 9.49], [8.02, 0.93, 13.27], [11.51, 6.24, 11.06], [3.43, 6.1, 9.9], [10.78, 13.29, 0.16], [8.21, 10.63, 3.19], [5.15, 12.16, 2.75], [4.51, 0.66, 1.26], [1.89, 13.96, 13.2], [13.95, 11.79, 0.19], [9.34, 3.56, 10.89], [1.97, 1.54, 8.12], [1.78, 5.89, 8.06], [11.45, 5.33, 8.45], [6.12, 10.75, 4.57], [12.17, 12.1, 1.93], [9.39, 11.53, 6.85], [2.55, 7.98, 11.28], [7.38, 12.44, 1.69], [13.88, 8.83, 13.53], [10.28, 7.48, 3.12], [6.26, 0.98, 9.71], [9.23, 4.2, 8.53], [9.74, 2.5, 14.06], [1.71, 10.01, 8.87], [12.57, 4.16, 11.83], [8.41, 0.03, 8.95], [1.52, 12.98, 1.0], [0.23, 1.05, 6.42], [11.27, 1.11, 1.05], [0.55, 5.04, 0.78], [10.12, 11.64, 4.41]], "Ge": [[0.34, 7.21, 11.97], [3.5, 5.09, 6.43], [11.37, 8.5, 12.87], [3.77, 2.65, 6.87], [1.82, 12.4, 8.21], [14.31, 7.48, 1.06], [7.4, 1.57, 4.95], [6.04, 8.64, 12.76], [6.77, 1.89, 1.06], [13.02, 3.67, 9.43], [5.29, 11.68, 8.1], [1.06, 3.67, 9.03], [1.54, 0.14, 4.48], [0.29, 4.87, 12.73], [7.23, 2.4, 11.46], [9.83, 1.89, 8.05], [1.3, 11.75, 12.07], [4.89, 7.63, 8.66], [8.26, 5.49, 11.98], [10.73, 9.25, 4.83], [12.57, 6.78, 2.66], [6.43, 8.58, 10.32], [13.32, 10.84, 9.62], [4.22, 3.52, 3.23], [7.83, 8.09, 0.02], [12.18, 4.66, 5.98], [2.47, 9.91, 0.14], [4.75, 10.32, 1.13], [11.19, 1.92, 12.06], [0.62, 0.72, 2.04]], "Te": [[9.3, 13.85, 11.34], [9.7, 9.9, 0.24], [12.6, 4.37, 1.64], [5.87, 6.26, 6.69], [10.08, 1.68, 5.48], [13.06, 9.33, 6.05], [13.49, 1.31, 14.0], [12.18, 1.24, 8.96], [3.84, 9.59, 7.19], [4.07, 1.24, 4.68], [9.17, 5.86, 14.39], [6.46, 12.87, 6.08], [1.55, 8.89, 2.42], [4.51, 14.42, 13.2], [11.44, 10.91, 11.53], [2.02, 12.22, 5.62], [1.99, 3.32, 11.49], [3.75, 7.46, 13.59], [13.78, 6.67, 5.01], [8.89, 8.95, 6.67], [0.12, 13.29, 10.04], [3.41, 3.01, 0.85], [7.27, 10.91, 9.6], [9.92, 5.33, 4.59], [5.85, 4.51, 12.18], [2.95, 5.64, 3.95], [6.03, 3.06, 8.13], [0.03, 3.3, 5.15], [6.85, 3.75, 3.2], [8.37, 0.26, 2.66], [12.07, 11.86, 7.35], [13.44, 7.44, 9.75], [8.75, 7.45, 10.31], [6.05, 8.07, 1.94], [13.0, 14.06, 3.4], [5.81, 11.14, 13.27]]}}, "density": {"method": "The volume that VASP's r²SCAN+rVV10 gave after the learned potential's quench.", "known_error": "It was about 4% under the measured density in 32 chalcogenide glasses and films.", "g_per_cm3": 5.14}, "thermal_conductivity": {"method": "Calculated by the harmonic theory of Allen and Feldman, in r²SCAN+rVV10 without spin, by our plane-wave PAW DFT code. That relaxed the cell's atoms again at its volume, to 0.003 eV/Å, and found its force constants by perturbation theory, at 300 eV and Γ. They were interpolated to 4×4×4 wavevectors. The long-ranged forces of the Born charges are left out in this cell, where the filled and empty levels at that k-point, which may be a defect's, lie within 0.5 eV, and the levels there are smeared by 0.05 eV. A mode's diffusivity sums its couplings to the others by the heat flux, and we gave that sum's delta function a Gaussian's standard deviation of 0.38 meV, which is four spacings of the lower half of the modes. The modes have Bose–Einstein statistics, and the structure is frozen at every temperature. Anharmonicity, the long free paths of sound waves, any electrons' heat and a film's interfaces are left out.", "known_error": "It usually reads low, and it failed its check on changes. For about 35 chalcogenide glasses and films at room temperature, it gave a median of about 0.75 of the measured value, and 0.6 to 1.15 for eight in ten. Most bulk selenides read about 0.7, as did Ge₂Sb₂Te₅, the best-measured film, while one laboratory's films and two Te-rich glasses mostly read high. It followed the changes among bulk Ge–Ga–Se glasses, but among like tellurides it did worse than assuming none. Other temperatures are unchecked, and many such glasses soften or crystallise below 600 K.", "at_300_k_w_per_m_k": 0.146, "along_x_y_and_z_at_300_k_w_per_m_k": [0.158, 0.122, 0.158], "by_temperature_w_per_m_k": {"100 K": 0.134, "150 K": 0.141, "200 K": 0.144, "250 K": 0.145, "300 K": 0.146, "400 K": 0.147, "500 K": 0.147, "600 K": 0.148}}, "run_times": ["r²SCAN+rVV10 relaxation, perturbation theory and Allen–Feldman sums in our DFT code (100 atoms): 945 s on 16 vCPUs (AMD EPYC)."]}